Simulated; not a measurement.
{"reaction": "[SnF(OH)₅]²⁻ + 2 H⁺ + 2 e⁻ ⇌ [SnF(OH)₃]²⁻ + 2 H₂O", "what": "Reduction of Sn(IV) with 1 × fluoride, at a net charge of −2, to Sn(II), with a proton for each electron", "ligand": {"name": "fluoride", "as_a_neutral_molecule": "HF", "SMILES_without_its_movable_protons,_and_with_its_donors_numbered": "[F-:1]"}, "about": "An equilibrium in water at 25 °C and infinite dilution, of the sort that decides what wet etches, cleans and polishes dissolve and keep in solution. A complex here has one central atom, and is given in its lowest form found, with whatever number of bound waters that has. Ions and ligands are crossed to fill series, so many of these species would really precipitate, polymerise or react further, or form too slowly to be seen, and none of that is considered.", "series": ["Reduction of M(IV) with 1 × fluoride, at a net charge of −2, to M(II), with a proton for each electron", "Reduction of Sn(IV) with 1 × L, at a net charge of −2, to Sn(II), with a proton for each electron", "Reduction of Sn(IV) with n × fluoride, at a net charge of −2, to Sn(II), with a proton for each electron", "Reduction of Sn(IV) with 1 × fluoride, at a net charge of q, to Sn(II), with a proton for each electron"], "method": {"solvent": "There are two models of the water, both inside a continuum. The fuller one gives each solute 12 explicit outer waters, beyond any that are bound to its centre. The other has no outer waters. The continuum has no hydrogen bonds, and hydrates small or highly charged ions too weakly, so without outer waters a reaction that neutralises charge is often too favourable by many powers of ten.", "structures": "The learned potential OrbMol-v2, with a cheap continuum and corrections from DFT, searched the number of bound waters, the donors, the protons' places, the shape and the conformation. The lowest forms were then relaxed in B3LYP-D4 by PySCF, in C-PCM water with SMD's radii, with def2-SVP on H to F, def2-TZVP on heavier atoms (less the main groups' f functions), and diffuse functions on N, chalcogens and halogens. They were ranked by their free energy in ωB97M-V, the main method, less 8 kJ/mol for each bound water, which is our estimate of its gain from outer waters. The lowest was given outer waters, as were any close second and any likely form with one or two more bound waters, which may last only among outer ones. The lowest of those was then taken, by that method and the potential's vibrations, or by DFT's own where those were in doubt. It's used in every method. The model with no outer waters uses the form from which that cluster was begun, which needn't be its own lowest. Except under its clusters, a species is described below as it is with no outer waters.", "outer_waters": "The learned potential searched about 250 arrangements of the outer waters on that form, and B3LYP-D4 relaxed the whole of the likeliest cluster in which the solute keeps its protons and ligands. Its vibrations are from one-sided differences of DFT's forces, less the potential's estimate of their anharmonic error. A solute X has the chemical potential of X(H₂O)₁₂, less that of (H₂O)₁₂ at a twelfth of the liquid's concentration. One minimum so stands for the liquid's many arrangements. Bound waters may come off as it relaxes, which leaves more than 12 outer ones, and those further ones are subtracted at water's own chemical potential. The solute's conformation isn't searched again among the waters, so it may keep an inner hydrogen bond that they would really open. A free ligand, or an ion with only water's ligands, usually has the mean of two or three independent searches. Any CCSD(T) value with outer waters is ωB97M-V's, plus what CCSD(T) changes in the reaction without them, in which each proton is for this counted as H₃O⁺ less H₂O. There is none if a species has another form among the waters.", "free_energies": "All methods share the terms for nuclear motion: a rigid rotor with B3LYP-D4's unscaled harmonic vibrations, from differences of its forces, with Grimme's free-rotor entropy for modes under about 100 cm⁻¹. Small imaginary wavenumbers, which waters' nearly free turns often give, count as real. The terms include the spin's multiplicity and the symmetry number, which for a complex and its clusters is that of its donors on the nearest ideal polyhedron, halved if it's chiral and its ligand isn't. A linear complex has the whole molecule's, if that is larger. Other forms, conformers and orbital degeneracy aren't counted. Solutes are at 1 mol/L, and water is the pure liquid.", "energies": "Final energies are single points by PySCF, in the def2-TZVPD basis with density fitting, in SMD's continuum of water at 25 °C, with SMD18's radii for Br and I and at least 2 Å for each metal. Elements past Kr have def2's scalar-relativistic core potentials, and there is no other relativity, no spin–orbit coupling and no counterpoise correction. The second continuum is C-PCM, with 1.2 times the van der Waals radii (1.32 Å for H, and at least 2.4 Å for metals) and no surface tensions. The values in a vacuum are on the same structures. There most ions with two or more negative charges don't bind their last electrons, which only the basis holds in. CCSD(T) is a composite estimate of its basis limit in a vacuum, with ωB97M-V's solvation energy added: Hartree–Fock in quadruple zeta, MP2's correlation extrapolated from triple and quadruple zeta (both by PySCF), and Psi4's DLPNO-CCSD(T) less its local MP2 in triple zeta, with its normal cut-offs, but for a tight one on pairs and looser ones on triples. The bases are jun-cc-pV(n+d)Z for H, B to F and Al to Cl, cc-pwCVnZ for the d block, and aug-cc-pwCVnZ less its highest diffuse shell for the heavier p block, with core potentials from Cu on. The d block's outer cores and the heavier p block's d shells are correlated, and other cores are frozen. On 14 small reactions of ours, the local approximation was 0.014 eV (0.6% of their mean size) from canonical CCSD(T) on average, and at most 0.04 eV (3%), and bound every complex a little too weakly.", "water": "With outer waters, a water molecule's chemical potential is the step from (H₂O)₁₂ to (H₂O)₁₃, by the means of about 16 searches of each. Without them, it's that of one molecule in the continuum, at 55.34 mol/L.", "electrons": "The electron is at the standard hydrogen electrode, with H₂ gas at 1 bar calculated in the same method.", "properties": "Charges, spins and Wiberg's bond orders are of ωB97M-V's orbitals in SMD, in intrinsic atomic orbitals that are built on the free atoms' Hartree–Fock orbitals. The frontier levels are that calculation's too, where the lowest empty one is often a diffuse state, and the dipole is about the centre of mass.", "tests": "Of 464 species that were searched again with twice the starts, 13 came out over 14 kJ/mol lower with outer waters, which is 2.5 powers of ten in a constant, and 13 as much higher. The largest fall was 25 kJ/mol. Of 925 searches of outer waters on ions that had several, 1 ended over 25 kJ/mol above their middle one, or the lower of two. Such a stray is left out, but wouldn't be noticed in a complex with a ligand, which nearly always has only one. In 189 reactions with no outer waters, ωB97M-V/def2-QZVPPD was 2.9 kJ/mol from the main method on average (4.2% of their free energies' mean size). In 189 reactions with no outer waters, ωB97M-V by Psi4 was 0.9 kJ/mol from the main method on average (1.3% of their free energies' mean size).", "runs": "The runs below include those on rival forms, whose warnings needn't apply to the forms that are used."}, "no_value_with_outer_waters": "No cluster of [SnF(OH)₃]²⁻ lasted in DFT: in 5 attempts, a ligand came off the centre.", "results": [{"model": "with no outer waters", "equation": "[SnF(OH)₅]²⁻ + 2 H⁺ + 2 e⁻ ⇌ [SnF(OH)₃]²⁻ + 2 H₂O", "known_error": "Against 76 potentials that were measured, or follow from measured constants, ωB97M-V's values with no outer waters were 0.47 V off on average (83% of their mean size), with a mean error of +0.43. The other methods' average misses were: PBE0-D3(BJ) 0.36, r²SCAN-D4 0.27, LC-ωPBE-D3(BJ) 0.44, CCSD(T) 0.29 (on 12). Between like-charged cases that differ only in the ion or the ligand, the 104 changes were off by 29% of their measured mean size, and 99% of the 83 of 0.2 V or more had the right sign. Within one oxidation state, the 46 changes were off by 18% of their measured mean size, and 100% of the 35 of 0.2 V or more had the right sign. The check of ωB97M-V, whose marks were 0.3 V, 50% and 85%, was missed. For the 2 with this case's charges, the mean error was −0.19. For the 4 with this ion, the mean error was +0.70. Too few have this ligand to give an error for those.", "standard potential against the hydrogen electrode, in V": {"ωB97M-V": -0.13, "PBE0-D3(BJ)": -0.06, "r²SCAN-D4": -0.21, "LC-ωPBE-D3(BJ)": -0.21, "CCSD(T)": -0.19}, "agreement": "The 5 methods agree in sign, and span 0.15, or 115% of ωB97M-V's value. They share the structures and the model of the water, whose errors aren't in that spread.", "in_another_continuum": {"ωB97M-V in C-PCM": -0.13}}], "change_per_unit_of_pH_V": -0.059, "free_energy's_parts_kJ_per_mol, with H₂ as the reductant": {"ωB97M-V energy in a vacuum": 93.3, "ωB97M-V SMD solvation": -56.6, "B3LYP-D4 nuclear motion, with spin and symmetry": -11.7, "total with no outer waters": 25.0}, "species": [{"species": "[SnF(OH)₅]²⁻", "spin": "singlet", "coordination_number": 6, "shape": "octahedral", "opposite_each_other": ["F and OH", "OH and OH", "OH and OH"], "bonds_to_the_centre": [{"donor": "F", "B3LYP-D4_lengths_Å": [2.076], "ωB97M-V_bond_orders": [0.39]}, {"donor": "OH", "B3LYP-D4_lengths_Å": [2.073, 2.08, 2.083, 2.087, 2.087], "ωB97M-V_bond_orders": [0.52, 0.52, 0.5, 0.51, 0.51]}], "ωB97M-V_charges_e": {"Sn": 1.94, "F": -0.73, "OH, on average": -0.64}, "most_positive_proton": {"on": "O", "ωB97M-V_charge_e": 0.375, "B3LYP-D4_bond_length_Å": 0.969}, "ωB97M-V_levels_eV": {"highest filled": -10.017, "lowest empty": 0.597}, "ωB97M-V_dipole_D": 4.39, "ωB97M-V_SMD_solvation_energy_kJ_per_mol": -916.9, "CCSD_T1_diagnostic": 0.0157, "B3LYP-D4_zero_point_energy_kJ_per_mol": 169.4, "symmetry_number": 4, "searched": {"relaxations by the learned potential": 264, "constitutions ranked by DFT": 5, "forms that DFT began to relax": 5}, "B3LYP-D4_harmonic_wavenumbers_cm⁻¹": "130 141 146 164 178 189 191 199 203 207 229 232 237 254 388 408 460 480 486 510 772 774 781 787 790 3796 3797 3798 3799 3803", "B3LYP-D4_atoms_Å": "Sn 0.000 0.000 0.000; F -1.426 1.252 0.842; O 1.398 -1.290 -0.848; O 1.392 1.550 0.123; O 0.554 -0.584 1.910; O -1.398 -1.541 -0.021; O -0.680 0.705 -1.843; H -1.881 -1.509 -0.860; H 1.320 2.092 -0.678; H -0.180 0.259 -2.544; H 2.244 -0.825 -0.929; H 0.034 -0.089 2.561", "its_clusters_with_outer_waters": [{"hydrogen_bonds_given_to_the_outer_waters": 4, "hydrogen_bonds_taken_from_them": 10, "ωB97M-V_charge_on_them_e": -0.71, "B3LYP-D4_bonds_to_the_centre_Å": {"F": [2.064], "OH": [2.048, 2.085, 2.088, 2.089, 2.099]}, "ωB97M-V_chemical_potential_less_that_with_no_outer_waters_kJ_per_mol": -31.6}], "the_first_cluster's_B3LYP-D4_atoms_Å": "Sn 0.000 0.000 0.000; F -1.437 0.998 1.095; O 1.362 -1.040 -1.188; O 1.447 1.290 0.779; O 0.295 -1.259 1.588; O -1.520 -1.206 -0.772; O -0.332 1.381 -1.545; H -1.283 -1.438 -1.691; H 1.307 2.189 0.427; H 0.054 1.037 -2.365; H 2.238 -0.617 -1.150; H 0.042 -0.849 2.441; O -2.205 3.523 0.598; H -2.560 3.293 -0.290; H -1.910 2.641 0.919; O 0.423 3.791 -0.584; H 0.212 2.961 -1.084; H -0.402 3.924 -0.072; O 3.906 -2.320 1.202; H 4.759 -2.760 1.073; H 3.265 -2.833 0.645; O -0.016 -3.889 1.474; H -0.878 -3.959 1.009; H 0.091 -2.900 1.583; O -2.847 2.331 -1.880; H -3.373 1.553 -1.589; H -1.915 1.991 -1.828; O 2.025 -3.533 -0.387; H 1.737 -2.642 -0.721; H 1.306 -3.792 0.236; O -0.240 -0.073 4.143; H 0.519 0.542 3.977; H 0.073 -0.676 4.834; O -2.456 -3.549 0.135; H -2.113 -2.672 -0.198; H -2.627 -4.070 -0.663; O 1.774 1.605 3.390; H 2.653 1.254 3.598; H 1.670 1.478 2.400; O -0.093 -1.754 -3.323; H 0.573 -1.514 -2.625; H 0.019 -2.706 -3.458; O -3.954 -0.066 -0.916; H -3.059 -0.508 -0.866; H -4.457 -0.591 -1.556; O 3.860 0.238 0.004; H 3.891 -0.634 0.457; H 3.033 0.669 0.335"}, {"species": "[SnF(OH)₃]²⁻", "spin": "singlet", "coordination_number": 4, "shape": "seesaw", "opposite_each_other": ["F and OH"], "bonds_to_the_centre": [{"donor": "F", "B3LYP-D4_lengths_Å": [2.401], "ωB97M-V_bond_orders": [0.25]}, {"donor": "OH", "B3LYP-D4_lengths_Å": [2.144, 2.144, 2.233], "ωB97M-V_bond_orders": [0.53, 0.53, 0.45]}], "ωB97M-V_charges_e": {"Sn": 0.94, "F": -0.83, "OH, on average": -0.71}, "most_positive_proton": {"on": "O", "ωB97M-V_charge_e": 0.357, "B3LYP-D4_bond_length_Å": 0.971}, "ωB97M-V_levels_eV": {"highest filled": -7.595, "lowest empty": 1.158}, "ωB97M-V_dipole_D": 7.3, "ωB97M-V_SMD_solvation_energy_kJ_per_mol": -911.9, "CCSD_T1_diagnostic": 0.0189, "B3LYP-D4_zero_point_energy_kJ_per_mol": 96.6, "symmetry_number": 1, "searched": {"relaxations by the learned potential": 264, "constitutions ranked by DFT": 10, "forms that DFT began to relax": 9}, "B3LYP-D4_harmonic_wavenumbers_cm⁻¹": "69 84 104 128 182 186 203 313 321 342 379 416 638 721 739 3766 3768 3794", "B3LYP-D4_atoms_Å": "Sn 0.000 0.000 0.000; F 0.384 -0.022 -2.370; O -1.977 -0.250 -0.790; O 0.097 2.088 -0.478; O -1.090 0.723 1.810; H 0.340 2.080 -1.418; H -1.817 -0.337 -1.743; H -0.698 0.290 2.583"}], "run_times": ["a search by a learned potential (OrbMol-v2, with a cheap continuum), with single points by B3LYP-D4 in C-PCM water in PySCF, 3 runs (3 to 14 atoms): 18 to 73 s each on 8 vCPUs (AMD EPYC).", "relaxation of the likeliest forms by B3LYP-D4 in C-PCM water, in PySCF, 2 runs (12 to 14 atoms): 100 to 187 s each on 8 vCPUs (AMD EPYC, Intel Xeon).", "a search by a learned potential (OrbMol-v2, with a cheap continuum), with single points and forces by B3LYP-D4 in C-PCM water in PySCF, 2 runs (12 to 14 atoms): 85 to 150 s each on 8 vCPUs (AMD EPYC).", "relaxation of the likeliest forms by B3LYP-D4 in C-PCM water, in PySCF, 2 runs (3 to 8 atoms): 17 to 129 s each on 4 vCPUs (AMD EPYC, Intel Xeon).", "vibrations by B3LYP-D4 in C-PCM water, in PySCF, 4 runs (2 to 12 atoms): 5 to 316 s each on 4 vCPUs (AMD EPYC).", "def2-TZVPD single points in PySCF, in four functionals in SMD water, and in ωB97M-V also in C-PCM and a vacuum, 7 runs (2 to 12 atoms): 5 to 225 s each on 4 vCPUs (AMD EPYC, Intel Xeon).", "a search of outer waters by a learned potential (OrbMol-v2, with a cheap continuum), 2 runs (44 to 48 atoms): 436 to 916 s each on 32 vCPUs (AMD EPYC, Intel Xeon).", "relaxation with outer waters by B3LYP-D4 in C-PCM water, in PySCF, 2 runs (44 to 48 atoms): 477 to 855 s each on 16 vCPUs (AMD EPYC).", "vibrations with outer waters by B3LYP-D4 in C-PCM water, in PySCF, 2 runs (48 atoms): 1,170 to 1,436 s each on 32 vCPUs (Intel Xeon).", "def2-TZVPD single points in PySCF, in three functionals in SMD water (48 atoms): 836 s on 16 vCPUs (Intel Xeon).", "a search for forms with more bound waters by a learned potential (OrbMol-v2, with a cheap continuum), with single points by B3LYP-D4 in C-PCM water in PySCF (11 atoms): 43 s on 8 vCPUs (AMD EPYC).", "relaxation by B3LYP-D4 in C-PCM water, in PySCF (2 atoms): 17 s on 4 vCPUs (AMD EPYC)."]}